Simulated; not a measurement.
{"formula": "MgAl2O4", "space_group": "R3m", "property": "electric field gradients and quadrupole couplings", "method": {"name": "r²SCAN", "program": "dft", "known_error": "In our tests on 74 crystals, 83 quadrupole couplings of various elements lay typically 10% from the measured ones, and within 25% four times in five, though small ones can be far off."}, "notes": ["The gradients are for atoms at rest. Vzz is the tensor's principal value of largest size. A coupling is the size of eQVzz/h, for the isotope's tabulated quadrupole moment Q (Stone, IAEA, INDC(NDS)-0833, 2021). A site's number counts its element's sites in the structure's order.", "The remaining notes are on the crystal's structure and ground state.", "The gap in r²SCAN is typically 20 to 30% too narrow, by our tests."], "caution": "Some of these results are doubtful; see the notes after them.", "structure": {"cell": {"a": 5.689, "c": 14.059}, "sites": [["Mg", "3a", 0, 0, 0], ["Mg", "3a", 0, 0, 0.3768], ["Al", "3a", 0, 0, 0.6187], ["Al", "9b", 0.1711, 0.8289, 0.8309], ["O", "3a", 0, 0, 0.2385], ["O", "3a", 0, 0, 0.7529], ["O", "9b", 0.1531, 0.8469, 0.0927], ["O", "9b", 0.1731, 0.8269, 0.5744]], "relaxed_in": "r²SCAN", "starting_structure": "a calculated one from the Materials Project"}, "values": {"sites": {"Mg1": {"Vzz_1e21_V_per_m2": -0.67, "asymmetry": 0.0, "isotope": "25Mg", "quadrupole_coupling_size_MHz": 3.22, "highest_NQR_line_MHz": 0.966}, "Mg2": {"Vzz_1e21_V_per_m2": -0.015, "asymmetry": 0.0, "isotope": "25Mg", "quadrupole_coupling_size_MHz": 0.071, "highest_NQR_line_MHz": 0.021}, "Al1": {"Vzz_1e21_V_per_m2": 0.62, "asymmetry": 0.0, "Vzz_axis": "along c (towards a neighbouring O)", "isotope": "27Al", "quadrupole_coupling_size_MHz": 2.18, "highest_NQR_line_MHz": 0.655}, "Al2": {"Vzz_1e21_V_per_m2": 1.31, "asymmetry": 0.3, "Vzz_axis": "towards a neighbouring O", "isotope": "27Al", "quadrupole_coupling_size_MHz": 4.63, "highest_NQR_line_MHz": 1.37}, "O1": {"Vzz_1e21_V_per_m2": -1.07, "asymmetry": 0.0, "isotope": "17O", "quadrupole_coupling_size_MHz": 0.663, "highest_NQR_line_MHz": 0.199}, "O2": {"Vzz_1e21_V_per_m2": 4.37, "asymmetry": 0.0, "isotope": "17O", "quadrupole_coupling_size_MHz": 2.7, "highest_NQR_line_MHz": 0.811}, "O3": {"Vzz_1e21_V_per_m2": -3.23, "asymmetry": 0.5, "isotope": "17O", "quadrupole_coupling_size_MHz": 2.0, "highest_NQR_line_MHz": 0.575}, "O4": {"Vzz_1e21_V_per_m2": 4.75, "asymmetry": 0.95, "isotope": "17O", "quadrupole_coupling_size_MHz": 2.94, "highest_NQR_line_MHz": 0.784}}}, "ground_state": {"method": "r²SCAN", "program": "dft", "energy_above_hull_meV_per_atom": 48, "magnetic_order": "none"}, "notes_on_the_results": {"notes": ["By Löwdin's projections, Al1's p orbital along the axis of Vzz holds 0.39 electrons, and the two across it 0.39 each on average; Al2's p orbital along the axis of Vzz holds 0.42 electrons, and the two across it 0.44 each on average. These counts move charge from anions to cations, so they compare only between sites with like neighbours, and to about 0.03 electron. In our tests an imbalance of under 0.2 electron followed the gradient poorly.", "Where the asymmetry is near 1, Vzz's sign and axis say little.", "The remaining notes are on the crystal's structure and ground state.", "The crystal lies 48 meV per atom above another structure of this formula, a measured one (COD 9005807) in space group Fd-3m."]}, "run_times": {"this_property": ["r²SCAN single point with electric field gradients (14 atoms, 7×7×7 k-mesh): 11 s on 4 vCPUs (AMD EPYC).", "r²SCAN single point (14 atoms, 7×7×7 k-mesh): 11 s on 4 vCPUs (AMD EPYC).", "Together these used 88 vCPU-seconds."]}}